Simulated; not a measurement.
{"formula": "K2ZrAs2S6", "space_group": "P-3", "property": "relaxed structure and formation energy", "method": {"name": "r²SCAN+rVV10", "program": "dft"}, "notes": ["A learned potential took the relaxation's first steps, and DFT finished it. No distortion of lower symmetry was looked for, except any that an order of spins or orbitals brings, so the crystal may be unstable against one.", "The hull is built from a list of measured and predicted phases of these elements, in the same method. Most of those were relaxed by a learned potential and then loosely by DFT, which in a few left the potential's cell as it was.", "In our tests the cohesive energies of 22 transition metals missed by 0.4 eV per atom on average, and a compound carries its elements' errors in proportion.", "Our list of phases has no other structure of this formula, so none was compared.", "The gap in r²SCAN+rVV10 is typically 20 to 30% too narrow, by our tests."], "structure": {"cell": {"a": 6.74, "c": 7.108}, "sites": [["K", "2d", "1/3", "2/3", 0.413], ["Zr", "1a", 0, 0, 0], ["As", "2d", "1/3", "2/3", 0.9359], ["S", "6g", 0.0955, 0.3388, 0.7787]], "relaxed_in": "r²SCAN+rVV10", "before_relaxation": {"source": "a guess, made by putting other elements into another crystal's structure, and relaxing or resizing it with learned potentials", "space_group": "P-3", "cell": {"a": 6.791, "c": 7.212}, "sites": [["K", "2d", "1/3", "2/3", 0.4087], ["Zr", "1a", 0, 0, 0], ["As", "2d", "1/3", "2/3", 0.9345], ["S", "6g", 0.0997, 0.3394, 0.7806]]}}, "values": {"formation_energy_eV_per_atom": -1.077, "energy_above_hull_meV_per_atom": 0, "cohesive_energy_eV_per_atom": 4.02, "band_gap_eV": 2.0, "gap_is_direct": false, "least_direct_gap_eV": 2.11, "density_g_per_cm3": 3.04, "volume_Å3_per_atom": 25.42, "magnetic_order": "none", "dimensions_of_bonding": 3, "is_polar": false, "nearest_neighbours_Å": {"As–S": 2.27, "Zr–S": 2.58, "K–S": 3.18}, "neighbours": {"K": "6 S (3 at 3.18 and 3 at 3.27 Å) and 1 As at 3.39 Å [1 more As at 3.72 Å]", "Zr": "6 S at 2.58 Å [ZrS₆ octahedron, angles 87 to 93°]", "As": "3 S at 2.27 Å and 1 K at 3.39 Å", "S": "1 As at 2.27 Å, 1 Zr at 2.58 Å (As–S–Zr 108°) and 2 K at 3.18 and 3.27 Å"}, "lowest_mixture_of_other_formulas": [{"formula": "KAsS2", "space_group": "Cc", "share_of_atoms": 0.727, "formation_energy_eV_per_atom": -0.784, "structure_is_by_analogy": true}, {"formula": "ZrS2", "space_group": "P-3m1", "share_of_atoms": 0.273, "formation_energy_eV_per_atom": -1.796, "structure_is_from": "the Materials Project"}], "energy_above_that_mixture_meV_per_atom": -17}, "notes_on_the_results": {"notes": ["Through its 6 S, Zr shares corners with 6 As. Through its 3 S, As shares corners with 3 Zr. That count leaves out K.", "The formation energy is relative to bcc K, ω-Zr (lower in r²SCAN+rVV10 than its usual form), grey As and orthorhombic S₈.", "The relaxed crystal is itself among the listed phases, one built by analogy with a form of K₂SnAs₂S₆.", "No moments survive from a start with parallel spins.", "The band gap is indirect, from a point near k = (0.39, −0.18, 0.35) to M. The least direct gap lies at a point near k = (0.38, 0, 0.13). Here k is in the reciprocal axes of the conventional cell."], "on_the_method": {"known_error": "On compounds with a large volume per atom in our tests, it missed measured formation enthalpies by 0.06 eV per atom and volumes by 1.7% on average. Its competing phases and elements may have used any of our builds. Put on one zero, their energies agreed within 0.13 meV per atom in nine of ten, but about one magnetic run in fifty ended in another state."}}, "run_times": {"relaxation_and_ground_state": ["The learned potential PET-MAD, first guess at the structure, which DFT may not use (11 atoms): 23 s on 4 vCPUs (AMD EPYC).", "r²SCAN+rVV10 single point, 2 runs (11 atoms): 12 s (150 k-points) and 14 s (4×4×4 k-mesh, spin-polarised) on 4 vCPUs (Intel Xeon).", "r²SCAN+rVV10 relaxation (11 atoms, 4×4×4 k-mesh, 6 steps): 9 s on 16 vCPUs (AMD EPYC).", "r²SCAN+rVV10 single point with band energies, 2 runs (11 atoms, 4×4×4 k-mesh): 7 s (bands at 49 k-points) and 7 s (bands at 62 k-points) on 16 vCPUs.", "r²SCAN+rVV10 single point with band energies (11 atoms, 4×4×4 k-mesh, bands at 30 k-points): 9 s on 4 vCPUs (AMD EPYC).", "Together these used 10 vCPU-minutes."]}}